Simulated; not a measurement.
{"formula": "V2CS2", "space_group": "R-3m", "property": "electric field gradients and quadrupole couplings", "method": {"name": "r²SCAN+rVV10", "program": "dft", "known_error": "In our tests on 74 crystals, 83 quadrupole couplings of various elements lay typically 10% from the measured ones, and within 25% four times in five, though small ones can be far off."}, "notes": ["The gradients are for atoms at rest. Vzz is the tensor's principal value of largest size. A coupling is the size of eQVzz/h, for the isotope's tabulated quadrupole moment Q (Stone, IAEA, INDC(NDS)-0833, 2021)."], "caution": "Some of these results are doubtful; see the notes after them.", "values": {"sites": {"V": {"Vzz_1e21_V_per_m2": -1.55, "asymmetry": 0.0, "Vzz_axis": "along c", "isotope": "51V", "quadrupole_coupling_size_MHz": 1.95, "highest_NQR_line_MHz": 0.419}, "C": {"Vzz_1e21_V_per_m2": 0.29, "asymmetry": 0.0}, "S": {"Vzz_1e21_V_per_m2": -6.15, "asymmetry": 0.0, "isotope": "33S", "quadrupole_coupling_size_MHz": 10.3, "highest_NQR_line_MHz": 5.16}}}, "structure": {"cell": {"a": 3.053, "c": 25.429}, "sites": [["V", "6c", 0, 0, 0.376], ["C", "3a", 0, 0, 0], ["S", "6c", 0, 0, 0.2293]], "relaxed_in": "r²SCAN+rVV10", "starting_structure": "a calculated one from the Alexandria database"}, "ground_state": {"method": "r²SCAN+rVV10", "program": "dft", "energy_above_hull_meV_per_atom": 187, "magnetic_order": "none"}, "notes_on_the_results": {"notes": ["By Löwdin's projections, V's d orbitals hold 3.81 electrons, and dxy + dx²−y² − (dxz + dyz)/2 − dz² is −0.03, with z along the axis of Vzz. These counts move charge from anions to cations, so they compare only between sites with like neighbours, and to about 0.03 electron. A positive imbalance makes Vzz more positive, but uneven p orbitals, which aren't counted, often outweigh it.", "At C and S, a coarser mesh of k-points may change the gradient by up to a quarter, or by 0.04 × 10²¹ V/m² where it is small."]}, "run_times": {"this_property": ["r²SCAN+rVV10 single point with electric field gradients (5 atoms, 6,272 k-points): 9 s on 16 vCPUs (Intel Xeon).", "r²SCAN+rVV10 single point with electric field gradients (5 atoms, 2,646 k-points): 14 s on 4 vCPUs (Intel Xeon).", "r²SCAN+rVV10 single point (5 atoms, 1,352 k-points): 17 s on 4 vCPUs (Intel Xeon).", "Together these used 4.5 vCPU-minutes."]}}